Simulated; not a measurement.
{"formula": "WIr2Al8", "space_group": "Immm", "property": "magnetic moments under pressure", "method": {"name": "r²SCAN, from cells of slightly less and more volume with the shape and atoms relaxed, at 0 K", "program": "dft", "known_error": "In our tests of r²SCAN on three strongly magnetic metals, the net moment's fall with pressure was within 12% of the measured one in two of them, but three times too small in YFe₂, and in 29 crystals whose d ln m/d ln V was 1 or more, another meta-GGA found no magnetic order in half, and typically differed by a factor of two in the rest."}, "notes": ["The values leave out spin–orbit coupling.", "The remaining notes are on the crystal's structure and ground state.", "The magnetic orders were compared without spin–orbit coupling, which is strong on W, and can change which is lowest.", "r²SCAN can give a metal moments that are too large, or that the real one lacks, and can choose the wrong order."], "caution": "The crystal's structure or ground state is in some doubt; see the notes after the results.", "values": {"log_moment_slope_with_log_volume": 0.79, "hydrostatic_bulk_modulus_GPa": 163}, "structure": {"cell": {"a": 4.047, "b": 7.413, "c": 11.056}, "sites": [["W", "2a", 0, 0, 0], ["Ir", "4i", 0, 0, 0.2999], ["Al", "4h", 0, 0.1896, 0.5], ["Al", "4j", 0.5, 0, 0.1507], ["Al", "8l", 0, 0.2802, 0.1595]], "relaxed_in": "r²SCAN", "starting_structure": "a calculated one from the Alexandria database"}, "ground_state": {"method": "r²SCAN", "program": "dft", "energy_above_hull_meV_per_atom": 17, "magnetic_order": "antiferromagnetic", "kind_of_order_is_decided_in_this_method": false}, "notes_on_the_results": {"notes": ["With 2% less and more volume (steps of 0.02 in ln V), and the shape and atoms relaxed, in the same magnetic order, the pressure changes by +3.39 and −3.12 GPa, which is a bulk modulus of 163 GPa. Each 1% of volume changes a by 0.28%, b by 0.40% and c by 0.31%.", "The integral of the spin density's size, which is 0.06 μB per atom, changes by −1.55% when squeezed and by +1.59% when stretched, so d ln m/d ln V is 0.79.", "The remaining notes are on the crystal's structure and ground state.", "The magnetic order is undecided, since the lowest states are too close to rank with confidence."]}, "run_times": {"this_property": ["r²SCAN relaxation in a fixed cell, 9 runs (22 atoms, 288 k-points, spin-polarised): from 16 s (2 steps) to 68 s (3 steps) on 16 vCPUs, summing to 6.7 min."]}}